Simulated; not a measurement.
{"formula": "Y2Mo2C3", "space_group": "C2/m", "property": "surface energy and work function", "of": {"face": "(1 0 0)", "terminations": ["C, with Y at 1.19 Å beneath it as cut", "Y, with Mo at 0.52 Å beneath it as cut"]}, "method": {"name": "r²SCAN on a slab", "program": "dft", "known_error": "In our r²SCAN tests, work functions were 0.2 eV too low on average and up to 0.7 (37 faces of 16 crystals), and five elements' mean surface energies within 21% of measurement; compounds' are untested."}, "notes": ["The surface stress is rough: in our test on one face of a metal, it went from 0.8 to 1.9 N/m with the mesh and the thickness.", "The cut breaks 20.9 Y–Mo (3.37 Å), 10.4 Y–C (2.55 Å), 5.2 Mo–C (2.06 Å) and 5.2 Y–Y (3.61 Å) bonds per nm², for the two new faces together.", "The slab's two sides differ, so its energy and stress are their means, and any pair of numbers is in the order of the terminations.", "The slab is bare and stoichiometric. A learned potential (PET-OMat) chose its cut and starting positions, from which r²SCAN relaxed it, with its middle held. A reconstruction may have been missed, and no other thickness was tried."], "caution": "The crystal's structure or ground state is in some doubt; see the notes after the results.", "values": {"mean_surface_energy_J_per_m2": 2.39, "work_function_eV": [4.94, 3.88], "mean_tensile_surface_stress_averaged_over_directions_N_per_m": 0.0, "outer_atoms_move_out_from_slab_middle_A": [{"C": -0.25}, {"Y": -0.06}]}, "structure": {"cell": {"a": 11.755, "b": 3.345, "c": 5.727, "beta": 112.71}, "sites": [["Y", "4i", 0.3902, 0, 0.1764], ["Mo", "4i", 0.1577, 0, 0.3249], ["C", "2a", 0, 0, 0], ["C", "4i", 0.2487, 0, 0.7313]], "relaxed_in": "r²SCAN", "starting_structure": "a calculated one, made by putting other elements into a structure from the Materials Project or the Crystallography Open Database and relaxing it with the learned potential PET-OMat", "slab": {"atoms": 21, "thickness_A": 16.3, "surface_cell": {"a": 3.34, "b": 5.73, "gamma": 90.0}}}, "ground_state": {"method": "r²SCAN", "program": "dft", "energy_above_hull_meV_per_atom": 0, "magnetic_order": "none"}, "notes_on_the_results": {"notes": ["Another cut of this face gives 2.34 J/m².", "The remaining notes are on the crystal's structure and ground state.", "Learned potentials relaxed some other structures of this formula and put them higher, and DFT didn't calculate them, so one may still be lower."]}, "run_times": {"this_property": ["The learned potential PET-OMat, first guess at the structure, which DFT may not use (7 atoms): 10 s on 4 vCPUs (AMD EPYC).", "The learned potential PET-OMat, screening and relaxations of candidate slabs, 3 runs (at most 112 atoms): from 40 s (1 face) to 3.3 min (15 faces) on 16 vCPUs (AMD EPYC), summing to 4.8 min.", "r²SCAN relaxation in a fixed cell, 2 runs (cell with vacuum, 6 steps): 52 s (35 atoms, 36 k-points) and 53 s (42 atoms, 44 k-points) on 16 vCPUs.", "r²SCAN relaxation in a fixed cell (21 atoms, 77 k-points, cell with vacuum, 5 steps): 1.8 min on 4 vCPUs (Intel Xeon 6975P-C).", "r²SCAN relaxation in a fixed cell (21 atoms, 66 k-points, cell with vacuum, 7 steps): 4 s on one H100 GPU.", "r²SCAN single point, 5 runs: from 65 s (7 atoms, 2,187 k-points) to 5.5 min (21 atoms, 170 k-points, cell with vacuum) on 4 vCPUs, summing to 17 min.", "r²SCAN single point, 3 runs: from 26 s (7 atoms, 1,989 k-points) to 54 s (42 atoms, 85 k-points, cell with vacuum) on 16 vCPUs (Intel Xeon), summing to 2.0 min.", "Together these used 3.5 vCPU-hours and 4 s of an H100.", "These runs were for 4 cuts of its faces together."]}}